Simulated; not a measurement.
{"formula": "AuCl", "space_group": "P4_2/ncm", "property": "Bader charges", "method": {"name": "r²SCAN+rVV10, with Bader's analysis of the density", "program": "our DFT code", "known_error": "In our tests on over 100 crystals, our DFT code's and VASP's mean charges of an element differed by 0.01 e in the median, and by about 0.3 e at most, in perchlorates, where our DFT code's match a calculation with all the electrons."}, "notes": ["A Bader charge is not an oxidation state: in a salt it's usually smaller, and in an alloy it also counts how the atoms share the space.", "Our own script averages the atoms' charges, and gives any maximum of the density on a bond between two like atoms of a non-metal or metalloid to those atoms.", "The values leave out spin–orbit coupling.", "The remaining notes are on the crystal's structure and ground state.", "In our tests on compounds of Rh, Ir, Pd, Pt or Au with oxygen or a halogen, the gap in r²SCAN+rVV10 was typically 30 to 50% narrower than HSE06's, which may itself be too wide."], "values": {"mean_charges_e": {"Au": 0.33, "Cl": -0.33}, "mean_basin_volumes_Å3": {"Au": 23.1, "Cl": 25.4}}, "structure": {"origin_choice": 2, "cell": {"a": 4.225, "c": 10.873}, "sites": [["Au", "4c", 0, 0, 0.5], ["Cl", "4e", 0.25, 0.25, 0.1649]], "relaxed_in": "r²SCAN+rVV10", "starting_structure": "a calculated one from the Alexandria database"}, "ground_state": {"method": "r²SCAN+rVV10", "program": "our DFT code", "energy_above_hull_meV_per_atom": 18, "magnetic_order": "none"}, "notes_on_the_results": {"notes": ["The remaining notes are on the crystal's structure and ground state.", "Another structure of this formula, one from the Materials Project in space group I4_1/amd, lies 9 meV per atom below the crystal."]}, "run_times": {"this_property": ["Our DFT code, r²SCAN+rVV10 single point with Bader charges (8 atoms, 196 k-points): 15 s on 4 vCPUs (Intel Xeon)."]}}